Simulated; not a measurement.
{"fragment": "Ti(CH3)2Cp", "formula": "TiC7H11", "abbreviations": {"Cp": "cyclopentadienyl, C5H5"}, "face": "C49-TiSi₂(021)", "about": "Part of a network of reactions for the thermal atomic layer deposition of TiSi2 on itself. The slab was cut from the crystal at rev-vdW-DF2's lattice (a = 3.537, b = 13.585, c = 3.572 Å), and is 8.6 Å thick, with its lowest 56% of atoms held and Si outermost. In rev-vdW-DF2 it had the lowest surface energy, by only 0.1%, of 34 endings of 9 low-index faces that aren't polar, each in its smallest cell, at chemical potentials midway between those of the film's equilibria with its two neighbouring solids. In rev-vdW-DF2's tests of this slab with Cl, CO and an adatom, a finer k-mesh than the energies' moved an energy of adsorption by up to 0.010 eV (0.7%), a wider cell (where the site was the same) by 0.01 eV (0.8%), and more held layers by 0.04 eV (3.3%), where the percentages are of those energies' mean size. By rev-vdW-DF2's static energies this ending would take up more Si even at the film's Si-poor limit, so a lone fragment here binds to a face that would probably be partly covered. The solid TiSi2 of a cycle's reactions is the usual form, against which this one's static energy is -0.015 eV an atom in rev-vdW-DF2. The film is taken to be this form of the crystal, though it may grow in another, or be amorphous.", "method": "Plane-wave PAW DFT. rev-vdW-DF2 made the structures and vibrations, from starts that learned potentials proposed, and r²SCAN+rVV10, optB88-vdW and RPBE are single points on those structures. optB88-vdW is close kin to rev-vdW-DF2, so their agreement shows little, and RPBE has no dispersion, so it binds large fragments too weakly. A star marks what is adsorbed. Each fragment is alone in its cell on a clean face, where a film that grows is crowded and rough. Energies are electronic, with no zero-point energy unless they say so. The slab is Ti30Si60, with its lowest 50 atoms held, in a cell of 1.36 nm² by 27.5 Å, with a dipole correction. Its k-mesh is 2×2 shifted for structures and 3×3 for energies, which are extrapolated from a Gaussian smearing of 0.2 eV. Each energy had a search for lower electronic states. rev-vdW-DF2's also tested for a magnet, and the other methods have spin only where it found one. Free molecules and solids were relaxed in rev-vdW-DF2 too, in cells and meshes of their own, and each method has one cutoff for them and the slab. Atoms count as bonded within 1.22 times the sum of their covalent radii plus 0.1 Å, and hollows of different stacking aren't told apart. Wavenumbers are with the slab held still, so by the reduced mass the stretch of a bond to one of its atoms is too low, by up to about half where that atom is much the lighter.", "search": "The learned potential PET-MAD relaxed 112 starts, which were made by docking it at random sites. It then tried 96 changes to the lowest. Another learned potential relaxed 144 more starts. DFT relaxed 5 of the proposed structures.", "known_errors": ["Against 9 binding energies of H, O and small molecules on Ru, Rh and Ir, derived from measurements, the mean absolute error was 0.33 eV (29% of the mean size) in rev-vdW-DF2, 0.49 (43%) in r²SCAN+rVV10, 0.33 (29%) in optB88-vdW and 0.29 (25%) in RPBE. In rev-vdW-DF2, all of them were too strong. RPBE's error is mostly that of NH₃ and two alkanes, which it binds too weakly or not at all. In rev-vdW-DF2, 7 differences between them of over 0.2 eV (0.61 on average) were 25% off, and 100% had the right sign. So rev-vdW-DF2 missed our pass mark (0.2 eV and 25%, with differences under 50% off and 85% right in sign). Trends between faces are barely tested. No measured case had a halogen, a precursor or a large ligand, or was on Mo or a compound.", "In all 26 whole reactions that were checked against tabulated enthalpies (of metal halides, carbonyls and RuO₄), all four methods put the way from the gaseous precursor to the film too far uphill, by a mean 1.6 to 1.9 eV a molecule (47% to 57% of the mean size). Their spread doesn't show this error, and how it's shared among the steps is unknown.", "A random 75 early fragments were searched again, about three times as hard and from another seed. In rev-vdW-DF2 that found a state over 0.1 eV lower (3% of a mean formation energy) in 6 of them, by at most 0.8 eV. The larger ones among them had had about 50 to 65 starts on PET-MAD, where later ones have 112."], "first_starts_that_became_something_else_on_PET-MAD": {"Ti(CH3)(Cp)* + CH3*": 20, "Ti(Cp)* + 2 CH3*": 14, "TiH(cyclo[CCHCHCHCH])(CH3)2*": 2, "Ti(cyclo[CCHCHCHCH])(CH3)2* + H*": 1, "others": 2}, "formation_energy_eV": {"reaction": "Ti(solid) + 7 CH4(g) → Ti(CH3)2(Cp)* + 8.5 H2(g)", "rev-vdW-DF2": 4.91, "r²SCAN+rVV10": 5.34, "optB88-vdW": 4.81, "RPBE": 7.04, "range": "2.23 eV, 40% of their mean size (0.53 eV without RPBE)", "signs": "agree"}, "in_rev-vdW-DF2": {"bonded": "Ti to 2 Si; C to 1 Si", "bonds_to_the_slab_Å": {"Ti1–Si(s)": [2.57, 2.6], "C2–Si(s)": [1.96]}, "own_bonds_Å": {"Ti1–C2": 2.57, "Ti1–C6": 2.14, "Ti1–C10": 2.37, "Ti1–C12": 2.38, "C10–C12": 1.42, "Ti1–C14": 2.4, "C12–C14": 1.42, "Ti1–C16": 2.38, "C14–C16": 1.42, "Ti1–C18": 2.37, "C10–C18": 1.42, "C16–C18": 1.42}, "bader_charge_e": -0.08, "bader_charges_e": {"Ti1": 1.5, "C2": -0.79, "C6": -0.43, "C10": -0.15, "C12": -0.12, "C14": -0.11, "C16": -0.15, "C18": -0.16}, "work_function_eV": {"clean": 4.95, "with_it": 4.25}, "largest_move_of_a_slab_atom_Å": 0.21, "poses_and_their_eV_above_it_on_the_structures_mesh": [["Ti to 2 Si; C to 1 Si", 0.0], ["Ti to 2 Si and 1 Ti; C to 1 Si", 0.24], ["Ti to 2 Si; C to 1 Si and 1 Ti; H to 1 Ti", 0.36], ["Ti to 2 Si and 2 Ti; C to 1 Si; H to 1 Ti", 0.38], ["Ti to 2 Si; C to 1 Si", 0.4]], "structure_Å": "Ti1 0.00 0.00 1.78; C2 1.68 1.85 1.16; H3 2.77 2.10 1.02; H4 1.81 1.19 2.06; H5 1.14 2.76 1.46; C6 1.54 -1.26 2.55; H7 1.03 -2.24 2.44; H8 2.44 -1.28 1.92; H9 1.84 -1.15 3.61; C10 -2.05 -0.24 2.95; H11 -2.85 -0.87 2.58; C12 -1.02 -0.63 3.84; H13 -0.85 -1.63 4.22; C14 -0.21 0.51 4.12; H15 0.67 0.53 4.75; C16 -0.74 1.60 3.39; H17 -0.35 2.61 3.38; C18 -1.87 1.14 2.67; H19 -2.50 1.76 2.03; Si(s) 0.94 0.98 -0.43; Si(s) -1.25 -1.54 0.15"}, "run_times": ["a search for a fragment's poses with the learned potential PET-MAD (109 atoms): 1,065 s on 16 vCPUs (AMD EPYC).", "relaxations with a learned potential, and not DFT (109 atoms): 32 s on one shared H100.", "rev-vdW-DF2 relaxation of a slab, 6 runs (90 to 109 atoms): 52 to 750 s each on 16 vCPUs (AMD EPYC, Intel Xeon).", "rev-vdW-DF2 single point on a slab, with a search for lower electronic states, 3 runs (90 to 109 atoms): 22 to 345 s each on 16 vCPUs (AMD EPYC).", "r²SCAN+rVV10 single point on a slab, with a search for lower electronic states, 2 runs (90 to 109 atoms): 124 to 193 s each on 16 vCPUs (AMD EPYC).", "optB88-vdW single point on a slab, with a search for lower electronic states, 2 runs (90 to 109 atoms): 68 to 77 s each on 16 vCPUs (AMD EPYC, Intel Xeon).", "RPBE single point on a slab, with a search for lower electronic states, 2 runs (90 to 109 atoms): 38 to 44 s each on 16 vCPUs (AMD EPYC).", "rev-vdW-DF2 force constants of an adsorbate by finite differences in the DFT code, 4 runs (109 atoms): 462 to 1,358 s each on 16 vCPUs (AMD EPYC, Intel Xeon)."]}